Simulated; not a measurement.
{"formula": "Zr6CoZn2", "space_group": "P-62m", "property": "orbital make-up of the electronic states", "method": {"name": "r²SCAN, with Löwdin's projections of the states", "program": "our DFT code", "known_error": "In our tests on 61 crystals, our DFT code and VASP agreed within 0.05 eV on a centre and 1 point on a share nine times in ten, but another choice of orbitals often changes a share by 10 to 60% of itself, and typically moves a centre by 0.1 eV, or by 0.3 for an early metal's d and 0.7 for a metal's p."}, "notes": ["Our DFT code projects the states on free atoms' orbitals, made orthogonal by Löwdin's method, and our own script averages over energy, so counts and shares are approximate.", "A shell's centre is the mean energy of the middle 80% of its filled states, over all its element's atoms, and its marks are the means around their 10% and 90% points. Its count includes its share of the bonds, so a formally empty shell has one too.", "In our tests against measurement (in arXiv:1505.05245 and arXiv:2007.11150), r²SCAN put the d states of Zn and Cd 1.6 to 3.2 eV too high.", "Energies are from the Fermi level, and states are counted down to −12 eV, or −17 for Zr 4d and Zn 3d. A shell may have gaps between its marks, so its centre is a mean and needn't be a level. Weight in a distant band can pull a mark far out, and the centre too.", "Densities of states are of both spins, and are converged to about 5%, except beside narrow peaks and in dips. Those at the Fermi level are averaged over about 0.1 eV, so beside a steep edge they take in its tail.", "The rest of the states lies in shells that aren't named, such as most elements' outer s, or in no orbital, as between the atoms. Most metals' empty p shells aren't projected on, so their neighbours' counts and shares take in part of that weight.", "The remaining notes are on the crystal's structure and ground state.", "r²SCAN puts the magnetic metals Cr, Fe and Co too low in energy beside many of their compounds, so one that has been made can seem unstable, most of all where that element is among its competing phases."], "values": {"filled_shells": {"Zr 4d": {"electrons_per_atom": 3.2, "centre_eV": -1.52, "lower_mark_eV": -3.6, "upper_mark_eV": -0.3}, "Co 3d": {"electrons_per_atom": 7.9, "centre_eV": -2.17, "lower_mark_eV": -3.0, "upper_mark_eV": -1.0}, "Zn 3d": {"electrons_per_atom": 9.9, "centre_eV": -7.01, "lower_mark_eV": -7.1, "upper_mark_eV": -6.9}}, "states_at_the_fermi_level_per_eV_per_atom": 1.09, "mean_states_per_eV_per_atom_in_ranges_from_the_fermi_level": {"−1.5 to 0 eV": 1.12, "−0.3 to 0 eV": 1.05, "0 to 0.3 eV": 1.2, "0 to 1.5 eV": 0.85}, "shares_at_the_fermi_level_percent": {"Zr 4d": 74, "Co 3d": 5, "Zn 3d": 1, "the rest": 20}, "states_at_the_fermi_level_per_eV_per_atom_of_its_element": {"Zr 4d": 1.22, "Co 3d": 0.48, "Zn 3d": 0.026}}, "structure": {"cell": {"a": 7.908, "c": 3.266}, "sites": [["Zr", "3f", 0.4015, 0, 0], ["Zr", "3g", 0.7516, 0, 0.5], ["Co", "1a", 0, 0, 0], ["Zn", "2d", "1/3", "2/3", 0.5]], "relaxed_in": "r²SCAN", "starting_structure": "a calculated one from the Alexandria database"}, "ground_state": {"method": "r²SCAN", "program": "our DFT code", "energy_above_hull_meV_per_atom": 22, "magnetic_order": "none"}, "notes_on_the_results": {"notes": ["Within 1.5 eV of the Fermi level the density of states, per eV and atom and averaged over about 0.1 eV, is highest (1.56) at −0.95 eV. It stays above half of that from −1.38 to −0.63 eV. Within 1.5 eV of the Fermi level it is lowest (0.52) at the lower end of that range."]}, "run_times": {"this_property": ["Our DFT code, r²SCAN single point with density of states (9 atoms, 275 k-points, 2,000-point k-mesh for the density of states): 25 s on 16 vCPUs (AMD EPYC)."]}}